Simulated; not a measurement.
{"series": "Capture at the levels of Au_Si–Ge_Si in silicon", "what_changes": "the charge", "about": "These values are gathered from the members' own records, and the series may have further members that aren't given here. A pair of members is compared in the methods that have both. The methods disagree on it if two put it in opposite orders, each by more than any stated margin, and it's otherwise too close to tell if one is within that margin. Signs are counted likewise. A percentage is null where the mean size is within the margin. Agreement between methods doesn't show that they're right.", "quantities": [{"quantity": "the level above the valence band, in eV", "methods_and_checks": ["DFT, in supercells of 120 to 224 sites, with the screened hybrid HSE06, r²SCAN with 1/ε∞ of exact exchange (DD-r²SCAN), the middle-range hybrid HISS and plain r²SCAN. Each has its own band edges and its own curves, along the line between the two charges' minima. A small v is a vacancy. HSE06's levels passed their lab check, missing 55 measured ones, mostly in Si, Ge and GaN, by 0.13 eV on average (10% of the gap), while HISS's and r²SCAN's failed it. HSE06's differences within a host missed by 0.14 eV, nearly their own mean size, its only three in oxides were about 0.4 eV too shallow, and no gate oxide or silicon nitride was checked."], "members": [{"member": "(+1/0)", "note": "Its own record has further notes.", "HSE06": 0.25, "DD-r²SCAN": 0.22, "HISS": 0.31}, {"member": "(0/-1)", "note": "Its own record has further notes.", "HSE06": 0.75, "DD-r²SCAN": 0.76, "HISS": 0.95, "r²SCAN": 0.57}]}, {"quantity": "the mean of the two charges' relaxation energies, in eV", "methods_and_checks": ["DFT, in supercells of 120 to 224 sites, with the screened hybrid HSE06, r²SCAN with 1/ε∞ of exact exchange (DD-r²SCAN), the middle-range hybrid HISS and plain r²SCAN. Each has its own band edges and its own curves, along the line between the two charges' minima. A small v is a vacancy. These missed their lab check: 20 in HSE06, mostly in GaN, were too large by 0.17 eV on average (53% of their mean), as an offset and not a factor, though changes within a host were good to 28%."], "members": [{"member": "(+1/0)", "note": "Its own record has further notes.", "DD-r²SCAN": 0.08, "r²SCAN": 0.05}, {"member": "(0/-1)", "note": "Its own record has further notes.", "HSE06": 0.15, "DD-r²SCAN": 0.15}]}, {"quantity": "the classical barrier to capturing an electron, in eV, where the level is in the gap and the curves give one under 2.5", "methods_and_checks": ["DFT, in supercells of 120 to 224 sites, with the screened hybrid HSE06, r²SCAN with 1/ε∞ of exact exchange (DD-r²SCAN), the middle-range hybrid HISS and plain r²SCAN. Each has its own band edges and its own curves, along the line between the two charges' minima. A small v is a vacancy. These missed their lab check: half of 16 in HSE06 were 0.12 to 2.3 eV where the measured activation energy is under 0.09, so a high one doesn't show that the real capture is slow."], "members": [{"member": "(+1/0)", "note": "Its own record has further notes. HSE06's is over 2.5. r²SCAN's rests on an extended curve."}, {"member": "(0/-1)", "note": "Its own record has further notes. HSE06's, DD-r²SCAN's, HISS's and r²SCAN's rest on an extended curve.", "r²SCAN": 0.01}]}, {"quantity": "the classical barrier to capturing a hole, in eV, where the level is in the gap and the curves give one under 2.5", "methods_and_checks": ["DFT, in supercells of 120 to 224 sites, with the screened hybrid HSE06, r²SCAN with 1/ε∞ of exact exchange (DD-r²SCAN), the middle-range hybrid HISS and plain r²SCAN. Each has its own band edges and its own curves, along the line between the two charges' minima. A small v is a vacancy. These missed their lab check: half of 16 in HSE06 were 0.12 to 2.3 eV where the measured activation energy is under 0.09, so a high one doesn't show that the real capture is slow."], "members": [{"member": "(+1/0)", "note": "Its own record has further notes. HSE06's, DD-r²SCAN's, HISS's and r²SCAN's rest on an extended curve.", "HSE06": 0.06, "DD-r²SCAN": 0.05, "HISS": 0.09}, {"member": "(0/-1)", "note": "Its own record has further notes. HSE06's, DD-r²SCAN's, HISS's and r²SCAN's rest on an extended curve."}]}]}